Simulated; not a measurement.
{"formula": "Hf3Pd2Zn4", "space_group": "C2/m", "property": "plasma frequency and Fermi velocity", "method": {"name": "r²SCAN", "program": "The DFT code and BoltzTraP2 26.3.1", "known_error": "In our tests on 28 metals, its plasma frequencies missed the measured ones by 13% in the median and were mostly too high, most of all in the magnets Fe and FeSn, at 1.7 and 2.6 times the measured."}, "notes": ["BoltzTraP2 interpolated the bands from 2798 irreducible k-points. The sums over the Fermi surface are at 300 K, without spin–orbit coupling. The plasma frequency is Drude's, unscreened. All electrons are taken to have one mean free path λ, which isn't calculated. Correlations that make electrons heavier are left out."], "structure": {"cell": {"a": 9.67, "b": 4.455, "c": 8.189, "beta": 123.32}, "sites": [["Hf", "2a", 0, 0, 0], ["Hf", "4i", 0.332, 0, 0.3348], ["Pd", "4i", 0.3868, 0, 0.7219], ["Zn", "4i", 0.0553, 0, 0.3914], ["Zn", "4i", 0.2819, 0, 0.9524]], "relaxed_in": "r²SCAN", "starting_structure": "a calculated one from the Alexandria database"}, "values": {"plasma_frequency_eV": 4.04, "rms_fermi_velocity_1e5_m_per_s": 4.54, "resistivity_times_mean_free_path_1e-16_ohm_m2": 14.8, "lowest_plasma_frequency_eV": 3.28, "highest_plasma_frequency_eV": 5.23, "resistivity_times_mean_free_path_along_best_axis_1e-16_ohm_m2": 9.2, "resistivity_times_mean_free_path_along_worst_axis_1e-16_ohm_m2": 21.1}, "ground_state": {"method": "r²SCAN", "program": "dft", "energy_above_hull_meV_per_atom": 44, "magnetic_order": "none"}, "notes_on_the_results": {"notes": ["The plasma frequency is 5.23 eV at 17° from the normal to the bc plane, 3.29 along b and 3.28 at 17° from c, with a root mean square of 4.04. On their own k-mesh, these sums have 0.50 states per eV and atom at the Fermi level.", "The resistivity times λ is 9.20 × 10⁻¹⁶ Ω m² at 17° from the normal to the bc plane and 21.1 across that direction, with a harmonic mean of 14.8."]}, "run_times": {"this_property": ["r²SCAN single point with band energies, 8 runs (9 atoms, 324 k-points): from 14 s (bands at 163 k-points) to 35 s (bands at 1,399 k-points) on 16 vCPUs (AMD EPYC), summing to 3.0 min.", "BoltzTraP2, band interpolation and Boltzmann transport, 4 runs (9 atoms, 6 bands): from 4 s (163 irreducible k-points) to 53 s (2,798 irreducible k-points) on 4 vCPUs (AMD EPYC), summing to 69 s.", "Together these used 53 vCPU-minutes."]}}